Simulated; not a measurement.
{"formula": "InAlAs2", "space_group": "R3m", "property": "point defect", "of": {"defect": "Mg on Al's site"}, "method": {"name": "r²SCAN+rVV10 supercell at one k-point, searched from several starting structures in PBEsol, corrected for its size, and set against HSE06's band edges", "program": "VASP 6.6.1, with our DFT code for the band edges and the permittivity, and pydefect 0.10.1 for the correction", "known_error": "Twenty-four acceptors' levels were 0.26 eV from measured ones on average, and mostly too deep; formation energies were 0.5 eV off for Schottky and Frenkel pairs, nearly all in halides, and a like calculation of neutral oxygen vacancies was 0.8 eV off."}, "notes": ["Charges from +1 to −1 were calculated, in a supercell of 48 atoms whose images lie 11.0 Å apart. There, at one mean-value k-point, away from Γ, VASP relaxed six defect structures with PBEsol, and then, with r²SCAN+rVV10, the best at each charge that the defect held. A relaxation stops, often at its first step in the second functional, once it is predicted to gain under 4 meV more in the first or 8 meV in the second, and that gain is counted. One that runs out of steps may have up to 50 meV left. The size correction (after Kumagai and Oba) uses a static permittivity of 12.2.", "Only the nearest neighbours are listed, so longer bonds may be left out."], "caution": "The crystal's structure or ground state is in some doubt; see the notes after the results.", "values": {"host_band_gap_eV": 1.38, "stable_charges": [0, -1], "transition_levels": [{"charges": "0/-1", "above_valence_band_eV": 0.04, "below_conduction_band_eV": 1.34, "kind": "shallow acceptor"}], "formation_energy_with_fermi_level_at_valence_band_top_eV": {"0": 0.7, "-1": 0.74}, "formation_energy_with_fermi_level_in_mid_gap_eV": 0.05, "growth_for_these_energies": {"favours_the_defect": "most", "chemical_potentials_from_elements_at_0_K_eV": {"Mg": -1.26, "Al": -1.15}, "in_equilibrium_with": ["the phases into which the crystal would decompose, in its place", "solid InAs from the Materials Project", "solid Mg₃As₂ from the Materials Project", "solid MgAs₄ from the Materials Project"]}}, "structure": {"cell": {"a": 4.149, "c": 20.368}, "sites": [["In", "3a", 0, 0, 0], ["Al", "3a", 0, 0, 0.4989], ["As", "3a", 0, 0, 0.1293], ["As", "3a", 0, 0, 0.6186]], "relaxed_in": "r²SCAN+rVV10", "starting_structure": "a guess, made by putting other elements into another crystal's structure, and relaxing or resizing it with learned potentials"}, "ground_state": {"method": "r²SCAN+rVV10", "program": "our DFT code", "energy_above_hull_meV_per_atom": 25, "magnetic_order": "none"}, "notes_on_the_results": {"notes": ["Aligned by the mean electrostatic potential, HSE06's valence-band top lies 0.18 eV below r²SCAN+rVV10's, and its conduction-band bottom 0.11 eV above r²SCAN+rVV10's, whose gap is 1.09 eV with the supercell's settings. Unless it is said below, a deep level stays put while those edges move, so its depth changes by that edge's shift.", "The level (0/−1) is shallow: no deeper state of its hole was found by a search that began in PBEsol, and a hydrogen-like model with a calculated band mass of 0.42 free-electron masses binds it by roughly 0.039 eV.", "At a charge of −1, it has 4 As at 2.55 to 2.60 Å, where Al had 4 As at 2.44 to 2.51 Å.", "These energies put the crystal 24 meV per atom above its competing phases of other formulas, which is within the functional's error, so it is taken as level with them, which narrows the chemical potentials' range or fixes them.", "With the Fermi level less than 0.64 eV below the conduction-band bottom its energy is below zero, so it would form until it had pushed the Fermi level back.", "The remaining notes are on the crystal's structure and ground state.", "The crystal lies 25 meV per atom above another structure of this formula, one from Alexandria in space group I-42d.", "At its size, the gap in r²SCAN+rVV10 is typically 20 to 40% too narrow, by our tests, and can be under half the real one."]}, "run_times": {"this_property": ["Our DFT code, r²SCAN single point, 2 runs (4 atoms): 5 s (108 k-points) and 5 s (392 k-points) on 4 vCPUs (AMD EPYC).", "Our DFT code, r²SCAN single point with band energies, 3 runs (4 atoms): from 5 s (108 k-points, bands at 68 k-points) to 6 s (196 k-points, bands at 4 k-points) on 4 vCPUs (AMD EPYC), summing to 17 s.", "Our DFT code, HSE06 single point with band energies (4 atoms, 196 k-points, bands at 1 k-point): 26 s on 16 vCPUs (AMD EPYC).", "Our DFT code, r²SCAN DFPT Γ-point phonons, permittivity and Born charges with their ground state (4 atoms, 256 k-points, 1,372-point k-mesh for the density and further k-points of its own for the field's response): 38 s on 16 vCPUs (AMD EPYC).", "pydefect, finite-size charge corrections, 5 runs: 2 s each on 4 vCPUs (Intel Xeon), summing to 10 s.", "Its runs, timed or not, include those on the perfect crystal, and any on an element, but not those behind its hull of competing phases."]}}